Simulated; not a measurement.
{"property": "segregation of a dopant, solute or vacancy to a planar fault", "host": "Cu", "host_structure": "fcc", "fault": "coherent twin boundary on (1 1 1)", "guest": "Mn on a site of Cu", "series": ["Guests on sites of Cu at the coherent twin boundary on (1 1 1) in fcc Cu"], "definition": "A segregation energy is that of the cell with the guest at a site, less that with it at the reference, 8.3 Å from the fault's middle. A negative one means that the fault binds the guest.", "method": "r²SCAN, with plane waves and PAW, in a fixed periodic cell of 192 sites, in which the faults lie 17 Å apart and the guest 8.8 Å from its images. The learned potential PET-MAD, which knows no charge, relaxed 15 starts, with the guest or its neighbours pushed off each site. r²SCAN relaxed every atom, from each ideal site, keeping each start's symmetry. The plane waves faded out smoothly about a cutoff of 480 eV, with Gaussian smearing of 0.2 eV, and energies are taken to zero width. It was relaxed on 4×4×1 k-points, and its energy is on 7×7×2. The DFT code's search for lower electronic states ran on each final structure, on the coarser mesh, and included magnetic ones. PBEsol and RPBE repeated the main sites as single points on r²SCAN's structures, at 360 and 360 eV. The structures were scaled by 0.997 for PBEsol and 1.027 for RPBE, which brings the pure host to that functional's own volume. There is no spin–orbit coupling, and no vibration or temperature. Neighbours are listed out to 3.08 Å, or to 1.22 times the nearest one's distance if that is more.", "known_errors": "No segregation energy has been checked directly. The changes that they imply in an intrinsic fault's energy missed their check against four measured alloys of Cu and Ag, with 5 to 10% of solute: all fell, as measured, but the median error was 75% (8 mJ/m²), and the three of Cu fell too far. Wider or longer cells, or denser k-meshes, moved the energies of ten substitutional solutes in nonmagnetic elemental metals by 0.005 eV (5%) on average, and at most by 0.02. Larger cells weren't tried in compounds. A search with three times the starts and no symmetry changed one of 13 cases drawn at random, none of them an interstitial, by over 0.01 eV. That was Ni in TiN, by 0.06, which can leave its site in several directions. A metal's expansion is an estimate, corrected by the finer mesh's stress and a guessed stiffness, and can differ by 0.05 Å from its relaxed structure's.", "segregation_energy_on_the_site_nearest_the_fault's_middle_eV": {"r2SCAN": -0.001, "PBEsol": 0.013, "RPBE": 0.006}, "agreement": "A method is within 0.01 of zero, so the sign is unsure. They span 0.014, or 210% of their mean size.", "lowest_site_near_the_fault": {"height_ang": -2.07, "segregation_energy_eV": {"r2SCAN": -0.008, "PBEsol": -0.005, "RPBE": -0.005}}, "sites": [{"height_ang": 0.0, "segregation_energy_eV": {"r2SCAN": -0.001, "PBEsol": 0.013, "RPBE": 0.006}, "r2SCAN": {"without_the_guest": {"stacking": "hexagonal", "neighbours_ang": "12 Cu at 2.530", "bader_charge_e": 0.0}, "neighbours_ang": "6 Cu at 2.556, 6 Cu at 2.568", "move_off_the_site_ang": 0.0, "bader_charge_e": 0.7, "moment_muB": 3.88, "segregation_on_the_coarser_mesh_eV": 0.003}}, {"height_ang": -2.07, "segregation_energy_eV": {"r2SCAN": -0.008, "PBEsol": -0.005, "RPBE": -0.005}, "r2SCAN": {"without_the_guest": {"stacking": "cubic", "neighbours_ang": "9 Cu at 2.528, 3 Cu at 2.532", "bader_charge_e": 0.0}, "neighbours_ang": "6 Cu at 2.555, 6 Cu at 2.564", "move_off_the_site_ang": 0.0, "bader_charge_e": 0.7, "moment_muB": 3.86, "segregation_on_the_coarser_mesh_eV": -0.006}}, {"height_ang": -4.13, "segregation_energy_eV": {"r2SCAN": 0.001}, "r2SCAN": {"without_the_guest": {"stacking": "cubic", "neighbours_ang": "12 Cu at 2.528", "bader_charge_e": 0.0}, "neighbours_ang": "6 Cu at 2.555, 6 Cu at 2.563", "move_off_the_site_ang": 0.0, "bader_charge_e": 0.7, "moment_muB": 3.86, "segregation_on_the_coarser_mesh_eV": 0.003}}, {"height_ang": -6.2, "segregation_energy_eV": {"r2SCAN": 0.0}, "r2SCAN": {"without_the_guest": {"stacking": "cubic", "neighbours_ang": "12 Cu at 2.528", "bader_charge_e": 0.0}, "neighbours_ang": "6 Cu at 2.555, 6 Cu at 2.563", "move_off_the_site_ang": 0.0, "bader_charge_e": 0.7, "moment_muB": 3.86, "segregation_on_the_coarser_mesh_eV": 0.002}}, {"height_ang": -8.26, "role": "the reference", "stands_at_eV": 0.0, "r2SCAN": {"without_the_guest": {"stacking": "cubic", "neighbours_ang": "12 Cu at 2.528", "bader_charge_e": 0.0}, "neighbours_ang": "6 Cu at 2.555, 6 Cu at 2.563", "move_off_the_site_ang": 0.0, "bader_charge_e": 0.7, "moment_muB": 3.86}}], "change_in_the_fault's_energy_for_each_percent_of_those_sites_mJ_per_m2": {"about": "It's an estimate for dilute guests spread at random, with no segregation. One part sums the energies on the 5 atomic planes of Cu nearest the fault, and is uncertain by about 0.7, from the reference alone. The other is from the fault's own stress, as each per cent changes the lattice by +0.102%, taken as alike along all axes.", "r2SCAN": -0.3, "its_parts": {"from_the_sites": -0.4, "from_the_lattice": 0.2}}, "relaxation_volume_at_the_reference_from_the_cell's_pressure_r2SCAN_ang3": 3.5, "clean_fault_r2SCAN": {"energy_mJ_per_m2": 24.3, "expansion_along_the_normal_ang": 0.01, "volume_for_each_site_ang3": 11.43}, "perfect_crystal_r2SCAN": {"space_group": "Fm-3m (225)", "unstrained_cell_to_which_the_indices_refer": {"a_ang": 3.576, "b_ang": 3.576, "c_ang": 3.576, "alpha": 90.0, "beta": 90.0, "gamma": 90.0}, "bulk_modulus_at_fixed_shape_and_sites_GPa": 162}, "structures_r2SCAN": {"about": "The atoms are those nearest the guest, in Å from it, with z along the fault's normal.", "cell_ang": [[7.585, -4.379, 0.0], [0.0, 8.759, 0.0], [0.0, 0.0, 33.043]], "at_a_height_of_0.0_ang": ["Mn 0.000 0.000 0.000", "Cu 1.285 2.210 0.000", "Cu 2.556 0.008 0.000", "Cu -1.271 -2.217 0.000", "Cu 1.271 -2.217 0.000", "Cu -2.556 0.008 0.000", "Cu -1.285 2.210 0.000", "Cu -1.279 0.738 -2.101", "Cu -1.279 0.738 2.101", "Cu 0.000 -1.477 -2.101", "Cu 0.000 -1.477 2.101", "Cu 1.279 0.738 -2.101", "Cu 1.279 0.738 2.101", "Cu -2.519 -1.454 -2.070", "Cu -2.519 -1.454 2.070", "Cu 2.519 -1.454 -2.070", "Cu 2.519 -1.454 2.070", "Cu 0.000 2.908 -2.070", "Cu 0.000 2.908 2.070", "Cu -3.788 -2.187 0.000", "Cu 0.000 4.374 0.000", "Cu 3.788 -2.187 0.000", "Cu -2.538 2.923 -2.078", "Cu -2.538 2.923 2.078", "Cu 1.262 -3.660 -2.078", "Cu 1.262 -3.660 2.078", "Cu -1.264 -0.730 -4.150", "Cu -1.264 -0.730 4.150", "Cu 0.000 1.460 -4.150", "Cu 0.000 1.460 4.150"], "at_the_reference": ["Mn 0.000 0.000 0.000", "Cu 1.277 2.213 0.000", "Cu 2.555 0.000 0.000", "Cu -1.277 -2.213 0.000", "Cu 1.277 -2.213 0.000", "Cu -2.555 0.000 0.000", "Cu -1.277 2.213 0.000", "Cu 1.279 0.739 -2.095", "Cu -1.279 -0.739 2.095", "Cu 1.279 -0.739 2.095", "Cu 0.000 -1.477 -2.095", "Cu 0.000 1.477 2.095", "Cu -1.279 0.739 -2.095", "Cu 2.521 1.456 2.068", "Cu -2.521 -1.456 -2.068", "Cu 0.000 -2.912 2.068", "Cu 2.521 -1.456 -2.068", "Cu -2.521 1.456 2.068", "Cu 0.000 2.912 -2.068", "Cu 3.793 2.190 0.000", "Cu 0.000 4.379 0.000", "Cu 3.793 -2.190 0.000", "Cu 2.536 -2.923 2.072", "Cu 1.263 -3.658 -2.072", "Cu -1.263 3.658 2.072", "Cu -2.536 2.923 -2.072", "Cu 1.264 0.730 4.145", "Cu -1.264 -0.730 -4.145", "Cu 0.000 -1.460 4.145", "Cu 1.264 -0.730 -4.145"]}, "run_times": ["r²SCAN relaxation of the perfect crystal, in the DFT code (1 atoms): 12 s on 8 vCPUs (AMD EPYC).", "r²SCAN relaxation of a fault, with single points of it and of the perfect crystal, in the DFT code, in which at least one calculation stopped for want of memory (16 atoms): 551 s on 16 vCPUs (AMD EPYC).", "a search of a guest's sites and forms on the learned potential PET-MAD (192 atoms): 63 s on 16 vCPUs (Intel Xeon).", "r²SCAN runs of the wide cell without a guest, in the DFT code, 2 runs (192 atoms): 81 to 359 s each on 16 vCPUs (AMD EPYC).", "r²SCAN relaxation and single point of a guest at one site, in the DFT code, 3 runs (192 atoms): 681 to 738 s each on 32 vCPUs (AMD EPYC).", "r²SCAN relaxation and single point of a guest at one site, in the DFT code, 2 runs (192 atoms): 892 to 963 s each on 16 vCPUs (AMD EPYC).", "PBEsol search for the perfect crystal's volume, in the DFT code (1 atoms): 4 s on 8 vCPUs (AMD EPYC).", "PBEsol single points on r²SCAN's structures, in the DFT code, 3 runs (192 atoms): 557 to 738 s each on 16 vCPUs (AMD EPYC).", "RPBE search for the perfect crystal's volume, in the DFT code (1 atoms): 6 s on 8 vCPUs (AMD EPYC).", "RPBE single points on r²SCAN's structures, in the DFT code, 3 runs (192 atoms): 478 to 816 s each on 16 vCPUs (AMD EPYC)."]}